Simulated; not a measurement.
{"formula": "Cs5OCl2F", "space_group": "Cmc2_1", "property": "band gap", "method": {"name": "HSE06, without phonons or spin–orbit coupling, but for the values that name the coupling", "program": "dft", "known_error": "In our tests on 150 semiconductors to which it gave 1 to 4 eV, HSE06 missed the measured gap by 0.3 eV on average, and was up to about 1 eV too narrow in ionic ones."}, "notes": ["Coordinates of k are in the reciprocal axes of the conventional cell."], "values": {"band_gap_eV": 2.85, "gap_type": "indirect", "valence_top_at": "zone-boundary point k = (0.5, 0.5, 0.5)", "conduction_bottom_at": "Γ", "least_direct_gap_eV": 2.97, "least_direct_gap_at": "Γ", "band_gap_with_spin_orbit_eV": 2.84}, "structure": {"cell": {"a": 4.492, "b": 19.402, "c": 14.26}, "sites": [["Cs", "4a", 0, -0.0039, 0], ["Cs", "4a", 0, 0.1422, 0.2836], ["Cs", "4a", 0, 0.1908, 0.8952], ["Cs", "4a", 0, 0.2255, 0.6311], ["Cs", "4a", 0, 0.426, 0.2202], ["O", "4a", 0, 0.2844, 0.264], ["Cl", "4a", 0, 0.3651, 0.9773], ["Cl", "4a", 0, 0.3972, 0.5979], ["F", "4a", 0, 0.0421, 0.8231]], "relaxed_in": "r²SCAN+rVV10", "starting_structure": "a calculated one from the Alexandria database"}, "ground_state": {"method": "r²SCAN+rVV10", "program": "dft", "energy_above_hull_meV_per_atom": 43, "band_gap_eV": 2.02, "magnetic_order": "none"}, "notes_on_the_results": {"notes": ["The gap with spin–orbit coupling is HSE06's, less the 0.01 eV that the coupling takes from the gap in r²SCAN on this structure."]}, "run_times": {"this_property": ["HSE06 single point with band energies (18 atoms, 20 k-points, bands at 4 k-points): 29 s on 32 vCPUs (Intel Xeon).", "r²SCAN single point, 2 runs (18 atoms): 54 s (20 k-points) and 1.7 min (80 k-points) on 4 vCPUs (Intel Xeon).", "r²SCAN single point with band energies, 2 runs (18 atoms, 20 k-points): 12 s (bands at 55 k-points) and 24 s (bands at 34 k-points) on 16 vCPUs.", "r²SCAN+SOC single point with band energies (18 atoms, 20 k-points, with a search for the band edges over many further k-points): 2.1 min on 16 vCPUs (Intel Xeon).", "Together these used 70 vCPU-minutes.", "Of these, the runs added for a study of the band edges with spin–orbit coupling (methods run: r²SCAN, r²SCAN+SOC) used 54 vCPU-minutes.", "A calculation may also rest on runs that weren't added for it."]}}